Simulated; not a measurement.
{"formula": "Ca2Zn3Al5", "space_group": "P-4m2", "property": "relaxed structure and formation energy", "method": {"name": "r²SCAN", "program": "dft", "known_error": "On alloys and other crystals with few anions or none in our tests, it missed measured formation enthalpies by 0.05 eV per atom and volumes by 1.5% on average. Its competing phases and elements may have used any of our builds. Put on one zero, their energies agreed within 0.13 meV per atom in nine of ten, but about one magnetic run in fifty ended in another state."}, "notes": ["A learned potential took the relaxation's first steps, and DFT finished it. No distortion of lower symmetry was looked for, except any that an order of spins or orbitals brings, so the crystal may be unstable against one.", "The hull is built from a list of measured and predicted phases of these elements, in the same method. Most of those were relaxed by a learned potential and then loosely by DFT, which in a few left the potential's cell as it was.", "The states at the Fermi level are averaged over about 0.1 eV.", "A label such as Zn1 counts that element's sites, in the structure's order.", "The formation energy is relative to fcc Ca, hcp Zn and fcc Al."], "structure": {"cell": {"a": 4.146, "c": 11.424}, "sites": [["Ca", "2g", 0, 0.5, 0.2363], ["Zn", "1a", 0, 0, 0], ["Zn", "2g", 0, 0.5, 0.8661], ["Al", "1b", 0.5, 0.5, 0], ["Al", "1c", 0.5, 0.5, 0.5], ["Al", "1d", 0, 0, 0.5], ["Al", "2g", 0, 0.5, 0.6473]], "relaxed_in": "r²SCAN", "before_relaxation": {"source": "a calculated one from the Alexandria database", "space_group": "P-4m2", "cell": {"a": 4.221, "c": 11.264}, "sites": [["Ca", "2g", 0, 0.5, 0.2439], ["Zn", "1a", 0, 0, 0], ["Zn", "2g", 0, 0.5, 0.8666], ["Al", "1b", 0.5, 0.5, 0], ["Al", "1c", 0.5, 0.5, 0.5], ["Al", "1d", 0, 0, 0.5], ["Al", "2g", 0, 0.5, 0.6445]]}}, "values": {"formation_energy_eV_per_atom": -0.28, "energy_above_hull_meV_per_atom": 46, "cohesive_energy_eV_per_atom": 2.93, "band_gap_eV": 0.0, "states_at_fermi_level_per_eV_per_atom": 0.27, "unenhanced_sommerfeld_coefficient_mJ_per_K2_per_mol_of_atoms": 0.65, "density_g_per_cm3": 3.48, "volume_Å3_per_atom": 19.64, "magnetic_order": "none", "dimensions_of_bonding": 3, "is_polar": false, "nearest_neighbours_Å": {"Zn–Al": 2.5, "Zn–Zn": 2.58, "Al–Al": 2.67, "Ca–Zn": 3.16}, "neighbours": {"Ca": "6 Zn (4 at 3.16 and 2 at 3.40 Å) and 10 Al (4 at 3.22, 2 at 3.40 and 4 at 3.66 Å)", "Zn1": "4 Zn at 2.58 Å, 4 Al at 2.93 Å and 4 Ca at 3.40 Å [distorted cuboctahedron]", "Zn2": "3 Al (1 at 2.50 and 2 at 2.58 Å), 2 Zn at 2.58 Å and 4 Ca at 3.16 Å", "Al1": "8 Zn (4 at 2.58 and 4 at 2.93 Å) and 4 Ca at 3.40 Å [distorted cuboctahedron]", "Al2 and Al3": "8 Al at 2.67 to 2.93 Å and 4 Ca at 3.66 Å", "Al4": "1 Zn at 2.50 Å, 4 Al at 2.67 Å and 4 Ca at 3.22 Å"}, "lowest_mixture_of_other_formulas": [{"formula": "CaZn2Al2", "space_group": "I4/mmm", "share_of_atoms": 0.5, "formation_energy_eV_per_atom": -0.338, "structure_is_from": "the Materials Project"}, {"formula": "CaZnAl3", "space_group": "I4mm", "share_of_atoms": 0.5, "formation_energy_eV_per_atom": -0.314, "structure_is_from": "OQMD"}], "energy_above_that_mixture_meV_per_atom": 46}, "notes_on_the_results": {"notes": ["Another structure of this formula, one from Alexandria in space group Ibam, lies 27 meV per atom below the crystal. That structure has a formation energy of −0.307 eV per atom and 19.5 Å³ per atom, and is listed with 20 atoms in its primitive cell. On its own mesh of k-points, that structure's gap is zero in r²SCAN.", "No lower state came from starting with parallel spins."]}, "run_times": {"relaxation_and_ground_state": ["The learned potential PET-MAD, first guess at the structure, which DFT may not use (10 atoms): 10 s on 4 vCPUs (AMD EPYC).", "r²SCAN single point, 5 runs (10 atoms): from 13 s (50 k-points, spin-polarised) to 22 s (243 k-points, spin-polarised, light settings) on 4 vCPUs, summing to 77 s.", "r²SCAN relaxation (10 atoms, 196 k-points, 8 steps): 18 s on 4 vCPUs (AMD EPYC).", "r²SCAN relaxation (10 atoms, 432 k-points, 5 steps): 16 s on 16 vCPUs (Intel Xeon).", "r²SCAN single point with band energies (10 atoms, 256 k-points, bands at 121 k-points): 10 s on 16 vCPUs (Intel Xeon).", "Together these used 14 vCPU-minutes."]}}